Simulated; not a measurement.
{"formula": "Sc6BiP2Te3", "space_group": "C2/m", "property": "optical response and colour of a metal", "method": {"name": "r²SCAN", "program": "dft", "known_error": "In our tests on 21 metals, its reflectance near 633 nm missed the measured one by 4 percentage points in the median, but by 19 to 28 in copper, TiN and AuAl₂, and in an earlier test by 38 in VN."}, "notes": ["The spectrum is that of independent particles, without local fields or spin–orbit coupling. The free electrons' damping isn't calculated, but taken as 0.1 eV. The transitions between bands are smeared by 0.1 eV, and their lifetimes, which would smooth peaks and dips, are left out.", "A reflectance is a flat surface's at normal incidence, and the colour is that of its mirror reflection in daylight. They and ε are means over polarisations. The film is free-standing and has that mean ε, and the sunlight is AM1.5G. The sphere is far smaller than the wavelength, and a value for a range is a mean over photon energy. The dip is the lowest clear local minimum from 390 to 750 nm, and its place is only rough.", "The lowest plasmon is taken as the first energy at which ε₁ rises through zero with an ε₂ under 2, or under 5 if that zero is sharp. The strongest peak of energy loss can lie far higher. Over 8 eV ε₁ often grazes zero, so the plasmon can be many eV wide, and another zero could have counted. Its energy hasn't been tested against measurement."], "structure": {"cell": {"a": 17.741, "b": 3.993, "c": 8.183, "beta": 104.05}, "sites": [["Sc", "4i", 0.1728, 0, 0.1291], ["Sc", "4i", 0.1786, 0, 0.5635], ["Sc", "4i", 0.4803, 0, 0.7386], ["Bi", "2a", 0, 0, 0], ["P", "4i", 0.3298, 0, 0.659], ["Te", "2c", 0, 0, 0.5], ["Te", "4i", 0.3389, 0, 0.1647]], "relaxed_in": "r²SCAN", "starting_structure": "a calculated one from the Alexandria database"}, "values": {"unscreened_plasma_energy_of_free_electrons_eV": 2.26, "least_unscreened_plasma_energy_over_polarisations_eV": 1.67, "polarisation_of_plasmon_and_onset": "in the direction in which the crystal conducts best", "lowest_plasmon_eV": 16.68, "interband_onset_eV": null, "reflectance_percent": {"450 nm": 33, "550 nm": 35, "633 nm": 35, "650 nm": 35}, "permittivity_at_633_nm": {"ε1": 6.4, "ε2": 9.2}, "dip_in_reflectance": {"wavelength_nm": 450, "reflectance_percent": 33}, "interband_ε2": {"0.5 eV": 16, "0.75 eV": 27, "1 eV": 8.9, "1.25 eV": 8.8, "1.5 eV": 12, "2 eV": 9.1, "3 eV": 9.3, "5 eV": 9.0}, "colour_CIELAB": {"L*": 66, "a*": -1, "b*": 1, "C*": 2}, "sunlight_absorbed_by_an_opaque_piece_percent": 60, "daylight_through_a_10_nm_film_percent": 41, "width_of_hyperbolic_range_eV": 0.22, "absorption_of_a_small_sphere_in_water_um2_per_um3": {"400 to 700 nm": 12, "700 to 1350 nm": 8.1}, "mean_interband_ε2_from_800_to_2500_nm": 15}, "ground_state": {"method": "r²SCAN", "program": "dft", "energy_above_hull_meV_per_atom": 49, "magnetic_order": "none"}, "notes_on_the_results": {"notes": ["The free electrons' plasma energy is 2.26 eV (3.1 along b, 1.7 nearly perpendicular to the ab plane and 1.7 at 3° from a). The plasmon is given for light polarised in the direction in which the crystal conducts best. That polarisation's ε₁ first rises through zero at 1.09 eV, but with an ε₂ of 7.3 that is too damped to count as a plasmon. The lowest zero that is sharp, or has little loss, is the plasmon at 16.68 eV.", "Up to 8 eV, the mean ε₂ of the transitions between bands has local peaks of 33 at 0.7 eV, 12 at 1.5 eV and 12 at 3.6 eV. For light polarised in the direction in which the crystal conducts best, the ε₂ of the transitions between bands is already over 1 at 0.3 eV, the lowest energy that is looked at, so no onset is given. A clear window, in which it stays under 1 just above the plasmon, is looked for only where the plasmon lies under 5 eV.", "At 633 nm, depending on the polarisation, the reflectance runs from 32 to 38%, a contrast of 6 points.", "Between 0.5 and 5 eV, a small sphere of it in water absorbs with its most prominent peak at 1.08 eV, where its cross-section for each volume is 8.8 μm² per μm³ and ε is −0.37 + 7.3i for the polarisation that absorbs most. By 5 eV that cross-section has risen further, to 50. The sphere's plasmon needs ε₁ near −3.5 and a small ε₂.", "From 0.37 eV to 0.59 eV the crystal is hyperbolic: ε₁ is negative for one polarisation and positive for another, and in both larger in size than ε₂. The loss matters least at 0.44 eV, where ε is −55 + 22i along b and 36 + 21i at 50° from c. Its lower end is set by the positive ε₁, and just beyond it ε is 18 + 18i at 47° from c. Its upper end is set by the positive ε₁, and just beyond it ε is 15 + 16i at 37° from c."]}, "run_times": {"this_property": ["r²SCAN single point with independent-particle optics (12 atoms, 240 k-points, 120-point k-mesh for the optics, 179 bands, k·p interpolation between the k-points): 89 s on 16 vCPUs (Intel Xeon)."]}}